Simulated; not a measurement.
{"formula": "HgPdP2O7", "space_group": "C2/c", "property": "Seebeck coefficient against doping and temperature", "of": {"carriers": "electrons"}, "method": {"name": "Boltzmann equation at a constant relaxation time, on r²SCAN's bands with spin–orbit coupling", "program": "The DFT code and BoltzTraP2 26.3.1", "known_error": "In our only tests with gaps over 1 eV in r²SCAN, on three oxides and TiCoSb, whose gaps reach 2.2 eV, it fell short of all 14 measured coefficients, typically by a third. Our checks add no k-points between the lines that a note describes, so a value can occasionally be off by several times what they show, above all where many bands cross near an edge, as in a supercell."}, "notes": ["Each mass is that of one parabolic band with as many electrons and the same conductivity or Seebeck coefficient.", "The values without an axis are for grains of all orientations side by side. In so low a symmetry the axes are the conductivity's principal ones, which are found anew at each doping and temperature.", "While one sign of carrier conducts, the coefficient depends on how the relaxation time changes with energy, and not on its length. The second set of values has scattering in proportion to the density of states, which in doped crystals missed measurements by more, nearly always falling short, and sometimes had the wrong sign.", "The highest power factor is sought among the dopings of 10¹⁷ to 10²¹ per cm³ that give the coefficient the carriers' own sign, and leave the Fermi level within 0.5 eV of the gap.", "Doping only moves the Fermi level in the static crystal's bands, which is crude at 10²¹ per cm³. Phonon drag and polarons are left out, and whether the crystal can be so doped or so heated isn't calculated.", "The remaining notes are on the crystal's structure and ground state.", "In our tests on compounds of Rh, Ir, Pd, Pt or Au with oxygen or a halogen, the gap in r²SCAN was typically 30 to 50% narrower than HSE06's, which may itself be too wide."], "values": {"net_doping_per_cm3": [1e+18, 1e+19, 1e+20, 1e+21], "seebeck_coefficient_microvolt_per_K": {"300 K": [-628, -430, -239, -83], "600 K": [-713, -515, -318, -131], "900 K": [-749, -551, -353, -157]}, "seebeck_coefficient_with_scattering_by_density_of_states_microvolt_per_K": {"300 K": [-566, -368, -177, -36], "600 K": [-660, -462, -266, -95], "900 K": [-714, -516, -319, -134]}, "seebeck_coefficient_by_axis_microvolt_per_K": {"best conducting": {"300 K": [-634, -436, -245, -94], "600 K": [-725, -527, -330, -144], "900 K": [-761, -564, -366, -169]}, "second": {"300 K": [-608, -410, -217, -76], "600 K": [-703, -505, -307, -110], "900 K": [-730, -532, -333, -131]}, "third": {"300 K": [-631, -434, -241, -43], "600 K": [-676, -478, -280, -85], "900 K": [-712, -514, -315, -117]}}, "conductivity_over_relaxation_time_1e18_per_ohm_m_s": {"300 K": [0.015, 0.15, 1.4, 11], "600 K": [0.011, 0.11, 1.1, 8.7], "900 K": [0.0084, 0.084, 0.83, 7.1]}, "conductivity_over_relaxation_time_by_axis_1e18_per_ohm_m_s": {"best conducting": {"300 K": [0.027, 0.27, 2.7, 21], "600 K": [0.021, 0.21, 2.1, 18], "900 K": [0.017, 0.17, 1.7, 16]}, "second": {"300 K": [0.0091, 0.091, 0.85, 6.2], "600 K": [0.0061, 0.061, 0.59, 4.6], "900 K": [0.0044, 0.044, 0.43, 3.5]}, "third": {"300 K": [0.0086, 0.086, 0.83, 4.9], "600 K": [0.0052, 0.052, 0.5, 3.3], "900 K": [0.0034, 0.034, 0.33, 2.4]}}, "undoped_seebeck_coefficient_microvolt_per_K": {"900 K": -640}, "undoped_seebeck_coefficient_with_scattering_by_density_of_states_microvolt_per_K": {"900 K": -877}, "undoped_seebeck_coefficient_by_axis_microvolt_per_K": {"best conducting": {"900 K": -549}, "second": {"900 K": -938}, "third": {"900 K": -833}}, "undoped_conductivity_over_relaxation_time_1e18_per_ohm_m_s": {"900 K": 0.00038}, "undoped_conductivity_over_relaxation_time_by_axis_1e18_per_ohm_m_s": {"best conducting": {"900 K": 0.00083}, "second": {"900 K": 0.00017}, "third": {"900 K": 0.00013}}, "undoped_carriers_of_each_sign_per_cm3": {"900 K": 3.7e+16}, "fermi_level_above_the_conduction_band_bottom_eV": {"300 K": [-0.13, -0.07, 0.0, 0.1], "600 K": [-0.32, -0.2, -0.07, 0.07], "900 K": [-0.53, -0.35, -0.17, 0.04]}, "conductivity_mass_in_electron_masses": {"300 K": [1.9, 1.9, 1.9, 2.6], "600 K": [2.6, 2.6, 2.7, 3.2], "900 K": [3.4, 3.4, 3.4, 3.9]}, "seebeck_mass_in_electron_masses": {"300 K": [2.8, 2.8, 2.9, 2.9], "600 K": [2.7, 2.7, 2.7, 2.5], "900 K": [2.4, 2.4, 2.4, 2.2]}, "highest_power_factor_over_relaxation_time_1e10_W_per_m_K2_s": {"300 K": 9.9, "600 K": 17, "900 K": 18}, "doping_at_that_power_factor_per_cm3": {"300 K": 3e+20, "600 K": 5e+20, "900 K": 7e+20}, "seebeck_coefficient_at_that_power_factor_microvolt_per_K": {"300 K": -153, "600 K": -179, "900 K": -190}, "gap_of_these_bands_eV": 1.69}, "structure": {"cell": {"a": 14.308, "b": 4.903, "c": 8.886, "beta": 101.24}, "sites": [["Hg", "4c", 0.25, 0.25, 0], ["Pd", "4a", 0, 0, 0], ["P", "8f", 0.1011, 0.3649, 0.2761], ["O", "4e", 0, 0.5208, 0.25], ["O", "8f", 0.1047, 0.2212, 0.1247], ["O", "8f", 0.1069, 0.178, 0.4143], ["O", "8f", 0.1782, 0.4181, 0.7976]], "relaxed_in": "r²SCAN", "starting_structure": "a calculated one from the Materials Project"}, "ground_state": {"method": "r²SCAN", "program": "dft", "energy_above_hull_meV_per_atom": 0, "magnetic_order": "none"}, "notes_on_the_results": {"notes": ["The bands have a gap of 1.69 eV, against a gap of 1.76 eV without spin–orbit coupling.", "Within 0.3 eV of their bottom, the conduction bands have minima at a point near k = (1, 0.31, 0) (2 valleys). Here k is in the reciprocal axes of the conventional cell. Valleys with a barrier of under 15 meV between them count as one. Where two bands cross, the interpolation can make the crossing look like a valley.", "The sums count the calculated bands' states within 1.2 eV of the band edges, with BoltzTraP2's limit on the Fermi function's argument (fd._FD_XMAX) set to 60. For the second set, our script finds the mean squared velocity at each energy in bins of 0.005 meV, on up to eight randomly shifted k-meshes.", "BoltzTraP2 interpolated the bands from 1,874 k-points that symmetry leaves distinct, and misses further points near the edges by about 1 meV. The crystal's lattice planes lie up to 8.7 Å apart, so each k-point near a band edge was put on a line of 16 across the zone, at right angles to those planes. As a check, the sums were repeated with lines of half as many, and with a Fourier series that is smoother from one line to the next, each time with other random shifts. That changes the given tables of Seebeck coefficients and conductivities by 2% or less, with a coefficient's size taken as at least 86 μV/K and at most 500.", "The undoped values hang on the gap, and the coefficient above all on the assumption that electrons and holes have the same relaxation time. At 900 K they hold only for a perfect crystal, since a real one's defects can outnumber so few carriers. At 300 and 600 K so few carriers cross the gap that they aren't given."]}, "run_times": {"this_property": ["r²SCAN+SOC single point with band energies, 2 runs (22 atoms, 36 k-points): 19 s (bands at 39 k-points) and 2.1 min (bands at 170 k-points) on 16 vCPUs.", "r²SCAN+SOC single point with band energies, 8 runs (22 atoms, 36 k-points): from 92 s to 5.0 min (both of those: bands at 213 k-points) on 16 vCPUs (Intel Xeon), summing to 29 min.", "BoltzTraP2, band interpolation and Boltzmann transport, 3 runs (22 atoms, 11 bands): from 11 s (946 irreducible k-points) to 22 s (1,874 irreducible k-points) on 4 vCPUs (AMD EPYC), summing to 51 s.", "BoltzTraP2, band interpolation and search for valleys (22 atoms, 11 bands, 177 irreducible k-points): 2 s on 4 vCPUs (AMD EPYC).", "Together these used 8.3 vCPU-hours."]}}